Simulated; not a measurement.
{"formula": "TiPdAu4", "space_group": "C2/m", "property": "plasma frequency and Fermi velocity", "method": {"name": "r²SCAN", "program": "The DFT code and BoltzTraP2 26.3.1", "known_error": "In our tests on 28 metals, its plasma frequencies missed the measured ones by 13% in the median and were mostly too high, most of all in the magnets Fe and FeSn, at 1.7 and 2.6 times the measured."}, "notes": ["BoltzTraP2 interpolated the bands from 1568 irreducible k-points. The sums over the Fermi surface are at 300 K, without spin–orbit coupling. The plasma frequency is Drude's, unscreened. All electrons are taken to have one mean free path λ, which isn't calculated. Correlations that make electrons heavier are left out."], "values": {"plasma_frequency_eV": 3.25, "rms_fermi_velocity_1e5_m_per_s": 3.95, "resistivity_times_mean_free_path_1e-16_ohm_m2": 20.6, "lowest_plasma_frequency_eV": 3.03, "highest_plasma_frequency_eV": 3.35, "resistivity_times_mean_free_path_along_best_axis_1e-16_ohm_m2": 19.2, "resistivity_times_mean_free_path_along_worst_axis_1e-16_ohm_m2": 22.9}, "structure": {"cell": {"a": 4.977, "b": 8.609, "c": 4.977, "beta": 111.18}, "sites": [["Ti", "2a", 0, 0, 0], ["Pd", "2d", 0, 0.5, 0.5], ["Au", "4g", 0, 0.3345, 0], ["Au", "4h", 0, 0.1614, 0.5]], "relaxed_in": "r²SCAN", "starting_structure": "a calculated one from the Alexandria database"}, "ground_state": {"method": "r²SCAN", "program": "dft", "energy_above_hull_meV_per_atom": 44, "magnetic_order": "none"}, "notes_on_the_results": {"notes": ["The plasma frequency is 3.35 eV at 17° from the normal to the bc plane, 3.34 along b and 3.03 at 17° from c, with a root mean square of 3.25. On their own k-mesh, these sums have 0.43 states per eV and atom at the Fermi level.", "The resistivity times λ is 19.2 × 10⁻¹⁶ Ω m² at 8° from the normal to the bc plane, 20.0 along b and 22.9 at 8° from c, with a harmonic mean of 20.6."]}, "run_times": {"this_property": ["r²SCAN single point with band energies, 5 runs (6 atoms, 8×8×8 k-mesh): from 8 s (bands at 214 k-points) to 18 s (bands at 1,568 k-points) on 16 vCPUs (AMD EPYC), summing to 61 s.", "BoltzTraP2, band interpolation and Boltzmann transport, 3 runs (6 atoms, 4 bands): from 6 s (214 irreducible k-points) to 13 s (1,568 irreducible k-points) on 4 vCPUs (AMD EPYC), summing to 26 s.", "Together these used 18 vCPU-minutes."]}}